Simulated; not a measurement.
{"what": "The passage of one Ne atom from the gas through monolayer h-BN with a ten-atom hole (two fused rings) whose 8 rim atoms each carry one H.", "series": ["Gases through monolayer h-BN with a ten-atom hole (two fused rings) whose 8 rim atoms each carry one H (the gas changes)", "Ne through openings in monolayer h-BN (the opening changes)", "Ne through sheets with a ten-atom hole (two fused rings) whose 8 rim atoms each carry one H (the sheet changes)"], "method": "Plane-wave PAW DFT in VASP 6.6.1, with Gaussian smearing of 0.01 eV, and a correction of the energy for the cell's dipole. Structures, and every value that names no other method, are from r²SCAN+rVV10 on Γ alone, at its own lattice constant. Structures, paths and vibrations are on quicker settings (450 eV, coarser grids and softer datasets), and the values under energies are single points at 500 eV. At each minimum and top the next lower total moment was tried too. So was the next higher, if the free guest and the empty sheet have that much, if moments were opposed, or if the gap for turning a spin was under 1.2 eV. Where a low-lying state had two or more unpaired electrons on separate atoms, one start with those opposed was tried as well. The values of HSE06+D3(BJ), rev-vdW-DF2, RPBE+D3(0) are single points at those structures, from r²SCAN+rVV10's lowest spin state and any of another total within 0.4 eV, and not their own minima or saddles. D3 is added by the library dftd3, with no three-body term. The periodic cell is neutral, with one guest, and the sheet free-standing, with no substrate or field. Spin is collinear, with no spin–orbit coupling. Energies are static, with no zero-point or thermal terms, except where they say so.", "search": "The learned potential PET-MAD-S 1.6 proposed the structures. It relaxed the gas from 36 random places and turns within the sheet, each at a fixed height and within 3.3 Å of the defect's middle, and from ten above it. From 2 of the lowest of those in which the gas and the sheet stayed whole, it pulled the gas out to both sides, which gave 2 whole ways through. r²SCAN+rVV10 followed the lowest from end to end, by our own optimiser: each image was relaxed across the path, with a spring to its proposed place, and the saddles of any highest humps were then converged with no spring. A saddle's order was tested only in the gas's own vibrations. Minima were relaxed in r²SCAN+rVV10 with every atom free and the cell fixed. No way was tried on which the gas comes out in pieces or changes atoms with the sheet, and reactions weren't searched for, so a lower route or minimum may exist.", "lab_check": "This kind missed four of its five marks against measurements, in r²SCAN+rVV10, one of them only for want of two rates. The barriers out of bilayer silica's cage for Ar, Kr and Xe are 1% under, 11% over and 22% over those that we infer from release temperatures on Ru (Zhong et al., Adv. Funct. Mater. 29, 1806583), so their rise from Ar to Xe is 57% too steep. Ten wells on graphene are 19% deeper in all than values scaled from graphite's, and neon's twice as deep. Three wells' heights are within 4%. Of twelve measured limits on rates through perfect sheets, ten are met, and for two we have no rate. We found no measured barrier for a known vacancy, boundary or hole, so those are unchecked.", "known_errors": "The search can miss a lower path or minimum. Eight random cases were searched again, harder and from another seed: seven gave the same within 2 meV, and one a top 16% higher. In cells 1.8 times as large, three cases on graphene and h-BN had tops and wells within 7%. The other functionals are at the main one's lattice constant, so part of their spread is strain. In graphene and h-BN, RPBE gains about 0.8 eV for each Å by which the sheet's bonds lengthen in all, which can be most of a low barrier, and rev-vdW-DF2 a third of that. On the chalcogenides that turns the relaxations' noise into up to 0.01 eV, or all of helium's well. ", "definitions": "Energies count from the free, relaxed gas and the empty sheet, unless they say otherwise. The path runs from above the sheet to below it. A height is that of the gas's centre of mass over the sheet's middle plane, as that lies about the opening. A well is a minimum in which the gas is whole, and none of its atoms lies within 1.2 times their covalent radii's sum of one of the sheet's. A minimum that fails that test counts as bonded, but for a noble gas's. The energy that is simply called the well's is that of the lowest before the path's first hump, or where the faces are alike or, as here, a flat sheet buckles by under 0.3 Å, of any deeper one after its last, whose mirror image would come first. One within the opening is any between the first and last humps, and can lie outside the sheet. The contacts are the shortest, and the tightest for the atoms' covalent radii, and needn't be whole shells. An element's widening is the mean move, away from the gas and within the sheet's plane, of its atom that is nearest to the gas and any up to 0.3 Å further.", "empty_sheet": {"cell": "B43N43H8", "lattice_constant_A": 2.498, "faces_are_alike": false, "widest_straight_channel_radius_to_the_nuclei_A": 2.17, "buckling_A": 0.24, "cell_moment_muB": 0, "gap_between_the_cells_levels_at_Γ_eV": {"r²SCAN+rVV10": 4.91, "HSE06+D3(BJ)": 5.62}, "about": "This is the lowest form that was found from starts near the plain cut. One whose atoms have hopped to other sites could be lower.", "largest_move_as_the_opening_relaxed_A": 0.45}, "free_gas": {"moment_muB": 0}, "energies": {"top_over_the_free_gas_eV": {"r²SCAN+rVV10": 0.021, "HSE06+D3(BJ)": 0.113, "rev-vdW-DF2": 0.047, "RPBE+D3(0)": -0.018}, "well_over_the_free_gas_eV": {"r²SCAN+rVV10": -0.065, "HSE06+D3(BJ)": -0.026, "rev-vdW-DF2": -0.04, "RPBE+D3(0)": -0.056}, "top_over_the_well_eV": {"r²SCAN+rVV10": 0.087, "HSE06+D3(BJ)": 0.139, "rev-vdW-DF2": 0.087, "RPBE+D3(0)": 0.038}}, "agreement": {"top_over_the_free_gas": "The 4 functionals span 0.13 eV (624% of r²SCAN+rVV10's value), and differ in sign.", "well_over_the_free_gas": "The 4 functionals span 0.039 eV (60% of r²SCAN+rVV10's value), and agree on the sign.", "note": "At the top the sheet's bonds are 0.14 Å longer in all than when it is empty. By a fit across our cases, that alone lowers RPBE+D3(0)'s value by about 0.1 eV, as the sheet isn't at its own lattice constant, so the spread here isn't that of the fully relaxed methods."}, "the_gas's_vibrations_per_cm": {"about": "Harmonic, with the sheet held still, and negative where imaginary. Those under about 100 are within the noise.", "at_the_top": [130, 170], "along_the_path": -56}, "what_zero_point_energy_would_add_to_the_top_eV": 0.019, "rates": {"about": "Passages a second through one opening, from the gas at 1 bar, by harmonic transition-state theory with no tunnelling: the prefactor times exp(−top/kT). The prefactor has the ideal gas's free energy, and its vibrations and zero-point energy, free and at the top, with the sheet held still and soft or imaginary modes taken as at least 50 cm⁻¹. It counts one saddle, however many alike there are, and assumes that the opening is empty, so it's rough, by a factor of ten or more. A method whose rate would exceed that at which the gas arrives at the channel is left out.", "at_25_C": {"the_gas's_entropy_J_per_mol_K": 146, "log10_of_arrivals_per_s": 8.7, "log10_of_the_prefactor_per_s": 6.5, "log10_of_the_rate_per_s": {"r²SCAN+rVV10": 6.1, "HSE06+D3(BJ)": 4.6, "rev-vdW-DF2": 5.7, "RPBE+D3(0)": 6.8}, "spread_in_decades": 2.2}, "at_400_C": {"the_gas's_entropy_J_per_mol_K": 163, "log10_of_arrivals_per_s": 8.5, "log10_of_the_prefactor_per_s": 6.7, "log10_of_the_rate_per_s": {"r²SCAN+rVV10": 6.5, "HSE06+D3(BJ)": 5.8, "rev-vdW-DF2": 6.3, "RPBE+D3(0)": 6.8}, "spread_in_decades": 1.0}}, "well_before_the_top": {"height_A": 1.61, "from_the_axis_A": 0.49, "closest_contacts_A": ["Ne to H 2.65", "Ne to H 2.66", "Ne to H 2.88", "Ne to N 3.29", "Ne to N 3.30", "Ne to H 2.90"], "bader_charge_e": -0.01, "largest_move_of_a_sheet_atom_A": 0.22, "cell_moment_muB": 0, "gap_between_the_cells_levels_at_Γ_eV": {"r²SCAN+rVV10": 4.91, "HSE06+D3(BJ)": 5.62}}, "top_of_the_path": {"height_A": 0.02, "from_the_axis_A": 0.25, "closest_contacts_A": ["Ne to H 2.22", "Ne to H 2.22", "Ne to H 2.42", "Ne to H 2.43"], "bader_charge_e": -0.02, "widening_A": {"H": 0.04}, "largest_move_of_a_sheet_atom_A": 0.62, "cell_moment_muB": 0, "gap_between_the_cells_levels_at_Γ_eV": {"r²SCAN+rVV10": 4.92, "HSE06+D3(BJ)": 5.63}, "energy_of_deforming_the_sheet_alone_eV": 0.03}, "path": {"about": "In r²SCAN+rVV10 on the quicker settings, with the smearing's entropy. Here energies count from the first image, in which the gas is already near the sheet, at about -0.02 eV from the free gas. The images include the saddles that were climbed. The others are only roughly relaxed, on springs, and can lie a few per cent over those. Of two humps that mirror each other only one was climbed.", "images_height_A": [3.14, 2.61, 2.08, 1.55, 1.03, 0.51, 0.02, -0.54, -1.06, -1.58, -2.11, -2.64, -3.17], "images_eV": [0.0, -0.01, -0.03, -0.04, -0.02, 0.03, 0.03, 0.02, -0.02, -0.04, -0.03, -0.01, 0.0], "saddles": [{"height_A": 0.02, "eV": 0.03}]}, "structures": {"about": "Cartesian positions in Å, from r²SCAN+rVV10, of the guest and then of 30 of the sheet's atoms about its way.", "cell": [[14.99, 8.654, 0.0], [-14.99, 8.654, 0.0], [0.0, 0.0, 14.0]], "empty": ["B 3.13 -1.81 -0.07", "N 4.38 -2.53 -0.04", "N 3.16 -0.39 -0.11", "B 4.37 0.36 -0.10", "N -3.14 1.81 0.05", "B -1.90 2.53 0.03", "N -1.88 3.96 0.00", "B -0.63 4.69 -0.02", "N 0.62 4.03 -0.05", "B 3.15 2.55 -0.13", "N 4.37 1.81 -0.11", "B 1.87 4.70 -0.06", "N 3.13 3.97 -0.09", "N -1.87 -4.70 0.07", "B -0.63 -4.00 0.05", "N 0.62 -4.69 0.02", "B 1.87 -3.96 -0.01", "N 1.91 -2.54 -0.06", "B -4.38 -1.80 0.08", "N -3.18 -2.55 0.11", "N -4.37 -0.35 0.08", "B -3.14 0.38 0.07", "H -0.63 -2.80 0.07", "H -2.31 -2.05 0.13", "H -2.08 -0.18 0.08", "H -0.88 1.89 0.03", "H 0.62 3.02 -0.07", "H 2.11 1.95 -0.18", "H 2.29 0.12 -0.13", "H 1.04 -2.04 -0.07"], "well_before_the_top": ["Ne 0.43 -0.23 1.57", "B 3.14 -1.81 -0.22", "N 4.38 -2.53 -0.14", "N 3.17 -0.39 -0.25", "B 4.37 0.36 -0.15", "N -3.14 1.81 0.11", "B -1.90 2.53 0.12", "N -1.88 3.96 0.11", "B -0.63 4.69 0.10", "N 0.62 4.03 0.09", "B 3.15 2.54 -0.06", "N 4.37 1.81 -0.10", "B 1.87 4.70 0.05", "N 3.13 3.97 0.00", "N -1.87 -4.69 -0.01", "B -0.63 -4.00 -0.08", "N 0.62 -4.69 -0.11", "B 1.87 -3.96 -0.16", "N 1.92 -2.55 -0.25", "B -4.38 -1.80 0.07", "N -3.17 -2.55 0.06", "N -4.37 -0.35 0.09", "B -3.14 0.38 0.11", "H -0.63 -2.80 -0.11", "H -2.30 -2.05 0.07", "H -2.08 -0.18 0.11", "H -0.89 1.89 0.12", "H 0.62 3.02 0.10", "H 2.11 1.95 -0.09", "H 2.29 0.12 -0.29", "H 1.05 -2.04 -0.29"], "top_of_the_path": ["Ne 0.22 -0.12 0.01", "B 3.15 -1.82 -0.48", "N 4.39 -2.54 -0.31", "N 3.19 -0.39 -0.55", "B 4.38 0.36 -0.37", "N -3.15 1.82 0.45", "B -1.92 2.55 0.48", "N -1.89 3.96 0.32", "B -0.63 4.69 0.22", "N 0.62 4.02 0.16", "B 3.15 2.54 -0.21", "N 4.37 1.81 -0.27", "B 1.87 4.69 0.04", "N 3.13 3.96 -0.07", "N -1.87 -4.69 -0.01", "B -0.63 -4.00 -0.15", "N 0.62 -4.69 -0.23", "B 1.88 -3.97 -0.34", "N 1.93 -2.56 -0.53", "B -4.38 -1.80 0.26", "N -3.17 -2.55 0.23", "N -4.38 -0.35 0.35", "B -3.16 0.39 0.50", "H -0.63 -2.80 -0.19", "H -2.30 -2.05 0.28", "H -2.12 -0.18 0.66", "H -0.91 1.93 0.65", "H 0.62 3.01 0.20", "H 2.11 1.95 -0.27", "H 2.33 0.11 -0.65", "H 1.06 -2.07 -0.63"]}, "run_times": ["r²SCAN+rVV10 relaxations of the perfect sheet's unit in VASP, at eight lattice constants (2 atoms): 412 s on 8 vCPUs (AMD EPYC).", "starting structures, relaxed by the learned potential PET-MAD-S 1.6, 2 runs (94 atoms): 77 to 302 s each on 4 vCPUs (AMD EPYC, Intel Xeon).", "r²SCAN+rVV10 relaxation in VASP, with any trials of other spin states, 7 runs (94 to 95 atoms): 790 to 3,980 s each on 16 vCPUs (AMD EPYC, Intel Xeon).", "a search for resting places and paths, by the learned potential PET-MAD-S 1.6 (95 atoms): 302 s on 8 vCPUs (AMD EPYC).", "r²SCAN+rVV10 relaxation of one image across its path, in VASP, 13 runs (95 atoms): 178 to 461 s each on 16 vCPUs (AMD EPYC, Intel Xeon).", "r²SCAN+rVV10 search for a saddle in VASP, with the guest's vibrations and any trials of other spin states there (95 atoms): 1,307 s on 16 vCPUs (AMD EPYC).", "single points in VASP, with any trials of other spin states, by r²SCAN+rVV10, rev-vdW-DF2, RPBE+D3(0), 3 runs (94 to 95 atoms): 830 to 990 s each on 16 vCPUs (AMD EPYC).", "single points in VASP, with any trials of other spin states, by r²SCAN+rVV10, HSE06+D3(BJ), 3 runs (94 to 95 atoms): 549 to 685 s each on 32 vCPUs (AMD EPYC, Intel Xeon).", "single points in VASP, with any trials of other spin states, by r²SCAN+rVV10 (94 atoms): 525 s on 16 vCPUs (Intel Xeon).", "single points in VASP, with any trials of other spin states, by r²SCAN+rVV10, rev-vdW-DF2, RPBE+D3(0) (1 atoms): 213 s on 8 vCPUs (AMD EPYC).", "single points in VASP, with any trials of other spin states, by r²SCAN+rVV10, HSE06+D3(BJ) (1 atoms): 157 s on 8 vCPUs (AMD EPYC).", "single points in VASP, with any trials of other spin states, by r²SCAN+rVV10 (1 atoms): 58 s on 8 vCPUs (AMD EPYC)."]}